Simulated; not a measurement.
{"material": "Fm-3m Cu(111) on P4₂/mnm CoGa₃(111)", "family": "joints between two conductors", "design": {"substrate": "CoGa3", "film": "Cu", "fit": 1}, "method": "One abrupt interface between two stoichiometric slabs in vacuum, at 0 K, with the film strained to the substrate. Indices are on the axes of each space group's standard setting. Each crystal was relaxed beforehand in r²SCAN+rVV10 in VASP. The learned potential PET-MAD ranked its faces and endings, and with D3 chose the arrangement, and but for magnetic metals and some other magnets set the film's thinning and inner displacements and each slab's far face, which DFT holds as they are. r²SCAN+rVV10 in our DFT code (PAW, 480 eV, dipole correction) relaxed up to 6 Å on each side of the interface, and the same atoms of each slab alone, for up to three pairs of endings. The values are those of the pair with the highest work of separation less the cost of its two cuts, which is the potential's less what the bare slabs gain in DFT.", "check_against_measurements": {"summary": "The works were compared with published values for 30 pairs. The 6 pairs of solid elements, whose values rest on estimated surface energies, were 0.27 J/m² off (root mean square), but the 24 of a metal on a carbide, nitride or boride, mostly measured as liquid drops and then raised by 28% (the median by which the solid metals' calculated surface energies exceed their liquids' measured surface tensions), were 1.3 J/m² too high on average, and their differences hardly beat predicting none (1.15 against 1.26 J/m²). The work functions of 41 faces, nearly all of elements, were 0.31 eV off, and 0.11 eV too low on average. Works between other compounds, and the distance, are unchecked. About a fifth of the library was added after this comparison: most of its magnets, ordered alloys and semimetals, every crystal of over 24 atoms, and those with Pr, Nd or a noble gas.", "properties": {"work of separation": {"bar": "missed, with an error in a change of 1.18 J/m², against a bar of 0.45 and 1.44 for predicting no change", "least_change_taken_as_resolved": "1.45 J/m²"}, "contact potential": {"bar": "missed, with an error in a change of 0.41 eV, against a bar of 0.30 and 0.82 for predicting no change", "least_change_taken_as_resolved": "0.45 eV"}}}, "warnings": ["Nothing tests how far the two crystals would react in time, or whether this interface could be grown. Other faces, endings or oxygen contents can give very different values."], "substrate": {"formula": "CoGa3", "space_group": "P4_2/mnm", "lattice_lengths_A": [6.161, 6.161, 6.355], "face": "(111)", "cells_in_the_ending": 1, "outer_planes_before_relaxing": "CoGa₂, Co₂Ga₃ at 0.9 Å, Ga at 1.1 Å, CoGa₂ at 1.8 Å", "on_the_relaxed_bare_face": "each element's outermost atom lies at a depth of 0.0 Å for Ga and 0.2 Å for Co", "bare_work_function_eV": 4.64}, "film": {"formula": "Cu", "space_group": "Fm-3m", "lattice_lengths_A": [3.569, 3.569, 3.569], "face": "(111)", "cells_in_the_ending": 1, "outer_planes_before_relaxing": "Cu, Cu at 2.1 Å", "note": "The lattice lengths are the unstrained crystal's, and the bare levels the strained film's.", "bare_work_function_eV": 4.92}, "fit": "12 cells of Cu(111) on 1 of CoGa₃(111), with [11-2] along [1-10], in 67.1 Å² and 136 atoms; the film is strained by +1.8% and −0.4% in the plane and −0.3% along its normal", "values": {"work_of_separation_J_per_m2": 2.45, "shortest_distance_across_A": 2.33, "contact_potential_eV": 0.28}, "standard_errors": {"work_of_separation_J_per_m2": 0.04, "contact_potential_eV": 0.1, "shortest_distance_across_A": 0.01}, "definitions": {"work_of_separation_J_per_m2": "The energy to part the interface into two relaxed slabs, with the film still strained.", "shortest_distance_across_A": "The shortest distance between an atom of the substrate and one of the film.", "contact_potential_eV": "The film's work function less the substrate's, on the bare faces that join.", "standard_errors": "Rough allowances for tied endings, a field in a slab, charge in r²SCAN's bands or a semimetal's gap on the k-mesh. They aren't statistical, and leave out the method's own error."}, "search": ["the learned potential PET-MAD, with D3's dispersion, relaxed 32 placings of 3 pairs of endings, and has a work of separation of 2.72 J/m² for this one", "CoGa₃ ends, before relaxing and in one cell of its face, in CoGa₂, Co₂Ga₃ at 0.9 Å, Ga at 1.1 Å, CoGa₂ at 1.8 Å"], "other_endings": ["in the same DFT with CoGa₃ ending in Ga₃, Ga at 0.3 Å, CoGa₂ at 1.1 Å, Co₂Ga₃ at 1.9 Å, which ranks 0.07 J/m² behind: contact potential +0.49 eV and work of separation 2.37 J/m², with a bare work function of 4.43 eV for CoGa₃ and Cu–Ga nearest across (its joined cell's furthest atom, of Ga, moved 0.62 Å)", "in the same DFT with CoGa₃ ending in Ga₂, CoGa₂ at 1.0 Å, Co₂Ga₃ at 1.8 Å, Ga at 2.0 Å (the cut goes through a plane of Ga₄, and leaves it partly filled, with Ga₂), which ranks 0.08 J/m² behind: contact potential +0.42 eV and work of separation 2.45 J/m², with a bare work function of 4.50 eV for CoGa₃ and Cu–Ga nearest across (its joined cell's furthest atom, of Ga, moved 2.30 Å; less sure, for a rearranged joined cell and a rearranged bare slab)", "another pair of endings ties with the first, in this ranking or in the potential's alone, so its values could have come first"], "bonding": "shortest distance across 2.33 Å (Cu–Ga, the film's atom first); contacts within 1.17 times their covalent radii and 0.7 Å of both atoms' shortest: Cu–Ga 23.8 per nm² at 2.33–2.87 Å, Cu–Co 13.4 per nm² at 2.35–2.96 Å", "structure": {"cell_A": [[8.713, 0.0, 0.0], [4.356, 7.705, 0.0], [0.0, 0.0, 40.32]], "symbols": "Ga Ga Ga Ga Ga Ga Co Ga Co Co Ga Ga Ga Co Ga Ga Ga Ga Ga Ga Ga Ga Co Ga Co Co Ga Ga Ga Co Ga Ga Ga Ga Ga Ga Ga Ga Co Ga Co Co Ga Ga Ga Co Ga Ga Ga Ga Ga Ga Ga Ga Co Ga Co Co Ga Ga Ga Co Ga Ga Cu Cu Cu Cu Cu Cu Cu Cu Cu Cu Cu Cu Cu Cu Cu Cu Cu Cu Cu Cu Cu Cu Cu Cu Cu Cu Cu Cu Cu Cu Cu Cu Cu Cu Cu Cu Cu Cu Cu Cu Cu Cu Cu Cu Cu Cu Cu Cu Cu Cu Cu Cu Cu Cu Cu Cu Cu Cu Cu Cu Cu Cu Cu Cu Cu Cu Cu Cu Cu Cu Cu Cu", "substrate_atoms": 64, "positions_from_the_learned_potential_A": [[8.71, 4.56, 7.4], [10.91, 5.87, 7.74], [6.52, 5.87, 7.73], [4.36, 7.01, 8.08], [5.69, 3.4, 8.78], [3.01, 3.4, 8.79], [4.36, 1.49, 9.02], [8.71, 6.82, 9.23], [10.02, 4.75, 9.7], [7.4, 4.75, 9.7], [6.58, 0.84, 9.26], [2.13, 0.84, 9.26], [8.71, 2.73, 9.67], [8.71, 0.42, 10.22], [11.71, 6.11, 10.55], [5.71, 6.11, 10.55], [4.35, 1.81, 11.25], [6.57, 3.5, 11.44], [2.14, 3.5, 11.44], [8.71, 5.34, 11.59], [1.36, 0.93, 12.17], [7.35, 0.93, 12.17], [4.36, 6.63, 12.52], [4.36, 4.33, 13.0], [5.71, 2.31, 13.21], [3.0, 2.31, 13.21], [6.53, 6.16, 13.21], [10.89, 6.16, 13.21], [4.36, 0.28, 13.43], [8.71, 5.69, 13.9], [7.39, 3.65, 14.14], [10.03, 3.65, 14.14], [4.36, 7.01, 14.84], [2.18, 1.07, 15.01], [6.53, 1.07, 15.01], [4.36, 2.84, 15.18], [10.03, 6.21, 15.89], [7.39, 6.21, 15.89], [8.71, 4.16, 16.12], [8.72, 1.86, 16.51], [5.73, 7.57, 16.8], [11.7, 7.57, 16.8], [2.18, 3.73, 16.84], [6.53, 3.72, 16.84], [4.36, 5.57, 17.08], [4.36, 3.28, 17.5], [2.99, 1.26, 17.83], [5.73, 1.26, 17.83], [8.7, 4.53, 18.43], [10.77, 6.33, 18.53], [6.66, 6.35, 18.54], [8.71, 0.39, 18.71], [5.68, 3.81, 19.64], [3.03, 3.79, 19.62], [4.37, 1.79, 19.7], [8.74, 7.22, 20.36], [9.98, 5.13, 20.36], [7.43, 5.16, 20.38], [6.47, 1.48, 20.67], [2.27, 1.45, 20.66], [8.71, 3.08, 20.71], [8.72, 0.74, 20.93], [11.74, 6.5, 20.94], [5.66, 6.51, 20.94], [5.06, 5.59, 32.92], [5.77, 4.31, 30.9], [6.49, 5.6, 28.88], [5.0, 5.58, 26.86], [5.66, 4.3, 24.8], [6.47, 5.54, 22.9], [2.88, 4.31, 32.92], [3.59, 3.02, 30.9], [4.31, 4.31, 28.88], [2.83, 4.27, 26.83], [3.53, 2.99, 24.65], [4.22, 4.32, 22.63], [2.88, 1.74, 32.92], [3.59, 0.46, 30.9], [4.31, 1.74, 28.88], [2.85, 1.74, 26.82], [3.57, 0.47, 24.74], [4.26, 1.7, 22.43], [9.42, 5.59, 32.92], [10.13, 4.31, 30.9], [10.84, 5.6, 28.88], [9.38, 5.58, 26.86], [10.05, 4.26, 24.82], [10.75, 5.53, 22.86], [9.42, 3.02, 32.92], [1.42, 1.74, 30.9], [2.13, 3.03, 28.88], [9.35, 3.02, 26.87], [1.37, 1.75, 24.86], [2.02, 3.04, 22.63], [0.7, 0.46, 32.92], [5.77, 6.88, 30.9], [2.13, 0.46, 28.88], [0.66, 0.47, 26.88], [5.75, 6.87, 24.9], [2.01, 0.46, 22.85], [7.24, 4.31, 32.92], [7.95, 3.02, 30.9], [8.67, 4.31, 28.88], [7.16, 4.33, 26.87], [7.84, 3.1, 24.87], [8.59, 4.38, 22.74], [7.24, 1.74, 32.92], [7.95, 0.46, 30.9], [8.67, 1.74, 28.88], [7.17, 1.76, 26.86], [7.89, 0.46, 24.91], [8.55, 1.84, 22.99], [11.6, 6.88, 32.92], [3.59, 5.59, 30.9], [4.31, 6.88, 28.88], [11.54, 6.86, 26.87], [3.52, 5.55, 24.85], [4.27, 6.85, 22.97], [5.06, 3.02, 32.92], [5.77, 1.74, 30.9], [6.49, 3.03, 28.88], [4.99, 3.02, 26.8], [5.7, 1.76, 24.72], [6.41, 3.07, 22.67], [5.06, 0.46, 32.92], [10.13, 6.88, 30.9], [6.49, 0.46, 28.88], [5.02, 0.47, 26.82], [10.07, 6.87, 24.83], [6.48, 0.4, 22.82], [7.24, 6.88, 32.92], [7.95, 5.59, 30.9], [8.67, 6.88, 28.88], [7.22, 6.9, 26.87], [7.92, 5.61, 24.86], [8.6, 6.83, 22.76]], "relaxed_positions_A": [[8.71, 4.56, 7.4], [10.91, 5.87, 7.74], [6.52, 5.87, 7.73], [4.36, 7.01, 8.08], [5.69, 3.4, 8.78], [3.01, 3.4, 8.79], [4.36, 1.49, 9.02], [8.71, 6.82, 9.23], [10.02, 4.75, 9.7], [7.4, 4.75, 9.7], [6.58, 0.84, 9.26], [2.13, 0.84, 9.26], [8.71, 2.73, 9.67], [8.71, 0.42, 10.22], [11.71, 6.11, 10.55], [5.71, 6.11, 10.55], [4.35, 1.81, 11.25], [6.57, 3.5, 11.44], [2.14, 3.5, 11.44], [8.71, 5.34, 11.59], [1.36, 0.93, 12.17], [7.35, 0.93, 12.17], [4.36, 6.63, 12.52], [4.36, 4.33, 13.0], [5.71, 2.31, 13.21], [3.0, 2.31, 13.21], [6.53, 6.16, 13.21], [10.89, 6.16, 13.21], [4.36, 0.28, 13.43], [8.71, 5.69, 13.9], [7.39, 3.65, 14.14], [10.03, 3.65, 14.14], [4.36, 7.01, 14.84], [2.18, 1.07, 15.01], [6.53, 1.07, 15.01], [4.36, 2.84, 15.18], [10.03, 6.21, 15.89], [7.39, 6.21, 15.89], [8.72, 4.16, 16.15], [8.72, 1.86, 16.48], [5.73, 7.57, 16.81], [11.7, 7.57, 16.8], [2.19, 3.75, 16.85], [6.53, 3.74, 16.86], [4.37, 5.57, 17.11], [4.36, 3.27, 17.52], [3.0, 1.27, 17.83], [5.75, 1.27, 17.85], [8.7, 4.53, 18.46], [10.75, 6.35, 18.55], [6.7, 6.39, 18.57], [8.71, 0.41, 18.72], [5.69, 3.78, 19.67], [3.05, 3.78, 19.66], [4.36, 1.77, 19.72], [8.74, 7.2, 20.36], [10.0, 5.1, 20.37], [7.43, 5.15, 20.39], [6.48, 1.46, 20.67], [2.25, 1.45, 20.67], [8.7, 3.07, 20.72], [8.72, 0.71, 20.95], [11.73, 6.5, 20.96], [5.65, 6.48, 20.96], [5.06, 5.59, 32.97], [5.77, 4.31, 30.95], [6.49, 5.6, 28.93], [5.01, 5.58, 26.9], [5.66, 4.28, 24.83], [6.46, 5.52, 22.93], [2.89, 4.31, 32.97], [3.6, 3.03, 30.95], [4.31, 4.32, 28.93], [2.83, 4.27, 26.86], [3.52, 2.98, 24.68], [4.23, 4.3, 22.64], [2.89, 1.74, 32.97], [3.6, 0.46, 30.95], [4.31, 1.75, 28.93], [2.86, 1.74, 26.85], [3.57, 0.46, 24.77], [4.27, 1.69, 22.48], [9.42, 5.59, 32.97], [10.13, 4.31, 30.95], [10.85, 5.6, 28.93], [9.38, 5.58, 26.89], [10.04, 4.26, 24.84], [10.75, 5.51, 22.87], [9.42, 3.03, 32.97], [1.42, 1.74, 30.95], [2.13, 3.03, 28.93], [9.36, 3.03, 26.9], [1.37, 1.75, 24.88], [2.04, 3.03, 22.65], [0.71, 0.46, 32.97], [5.77, 6.88, 30.95], [2.13, 0.46, 28.93], [0.66, 0.47, 26.92], [5.74, 6.87, 24.93], [2.01, 0.44, 22.86], [7.24, 4.31, 32.97], [7.95, 3.03, 30.95], [8.67, 4.32, 28.93], [7.17, 4.33, 26.91], [7.84, 3.08, 24.89], [8.6, 4.36, 22.75], [7.24, 1.74, 32.97], [7.95, 0.46, 30.95], [8.67, 1.75, 28.93], [7.17, 1.75, 26.89], [7.89, 0.45, 24.93], [8.55, 1.83, 23.0], [11.6, 6.88, 32.97], [3.6, 5.59, 30.95], [4.31, 6.88, 28.93], [11.55, 6.86, 26.91], [3.52, 5.54, 24.88], [4.27, 6.84, 23.0], [5.06, 3.03, 32.97], [5.77, 1.74, 30.95], [6.49, 3.03, 28.93], [5.0, 3.01, 26.84], [5.7, 1.74, 24.75], [6.41, 3.06, 22.69], [5.06, 0.46, 32.97], [10.13, 6.88, 30.95], [6.49, 0.46, 28.93], [5.03, 0.46, 26.86], [10.08, 6.86, 24.85], [6.47, 0.39, 22.84], [7.24, 6.88, 32.97], [7.95, 5.59, 30.95], [8.67, 6.88, 28.93], [7.22, 6.9, 26.9], [7.91, 5.59, 24.89], [8.6, 6.82, 22.77]], "largest_force_eV_per_A": 0.018}, "run_times": ["structure search with the learned potential PET-MAD and D3 (136 atoms): 230 s on 16 vCPUs (AMD EPYC).", "r²SCAN+rVV10 relaxation of a slab in our DFT code, 7 runs (64 to 136 atoms): 39 to 415 s each on 16 vCPUs (AMD EPYC, Intel Xeon).", "r²SCAN+rVV10 single point of a slab in our DFT code, 7 runs (64 to 136 atoms): 57 to 491 s each on 16 vCPUs (AMD EPYC)."]}